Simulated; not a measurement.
{"formula": "ZrTi3N4", "space_group": "Pm-3m", "property": "a calculation that gave no result", "of": {"calculation": "a search for hops in a learned potential", "settings": {"ion": "N", "by": "interstitial"}}, "method": {"name": "a search for hops in a learned potential, for the crystal as relaxed in r²SCAN", "program": "UPET 0.3.1, and the DFT code"}, "structure": {"cell": {"a": 4.343}, "sites": [["Zr", "1a", 0, 0, 0], ["Ti", "3c", 0, 0.5, 0.5], ["N", "1b", 0.5, 0.5, 0.5], ["N", "3d", 0.5, 0, 0]], "relaxed_in": "r²SCAN", "starting_structure": "an ordered model of a disordered alloy, made by putting other elements into a structure from the Materials Project or the Crystallography Open Database and relaxing it with the learned potential PET-OMat"}, "ground_state": {"method": "r²SCAN", "program": "dft", "energy_above_hull_meV_per_atom": 74, "magnetic_order": "none"}, "notes_on_the_results": {"notes": ["No barrier is given for interstitial N, since the search in the learned potential failed to reach the saddle of a hop that may decide the barrier, and a second search, in PET-OMat, gave no sound path either. So DFT had no sound path to calculate. The search ran in the learned potential PET-MAD, in a supercell of 64 atoms that repeats every 8.7 Å, with the crystal's lattice held. The interstitial and its saddles were then relaxed again in a cell of 256 atoms (15.1 Å), whose energies are given. The interstitial can rest in several forms. Form A is at (0.11, 0.11, 0.50), with 2 Ti at 1.94 Å and 1 N at 1.38 Å. Form B, which is 0.04 eV higher, is at (0.39, 0.39, 0.50), with 4 Ti at 1.96 to 2.19 Å and 1 N at 1.36 Å. Energies are counted from the interstitial's lowest form. The interstitial's lowest hop is one from form A to form A, of 0.70 Å along ⟨110⟩, with its saddle at 1.04 eV. Of 17 candidate hops, 2 were followed to a saddle, and 1 of those proved to be several hops in a row. Halfway along, and roughly relaxed by the potential in the smaller cell, 2 hops whose saddles weren't reached lie at 0.02 eV and 0.51 eV. The search broke down there, so that is no result. One of their bands had its highest image at 15.83 eV when given up, which is no result either. The search was then repeated with PET-OMat as the potential. As the potential relaxes them, without DFT, the hops that it followed to a saddle cross the crystal in all three directions at 1.29 eV, which is at best an upper limit. That figure doesn't count as a value. Halfway along, and roughly relaxed by the potential in the smaller cell, 2 hops whose saddles weren't reached lie at 0.11 eV and 0.48 eV. The search broke down there, so that is no result. One of their bands had its highest image at 17.04 eV when given up, which is no result either. Every barrier, place, length and energy here, but the perfect crystal's, comes from structures that the learned potential relaxed and DFT didn't. Fixed settings of the search for hops, unless a run says otherwise: BFGS relaxes the defect's forms to 0.015 eV/Å or for 150 steps, whichever comes first. A band starts with 5 to 9 images between its ends, and has springs of 1 eV/Å² and the improved tangent. FIRE moves it to 0.3 eV/Å or for 25 steps, and then, with its top image climbing and looser limits for the others, to 0.04 eV/Å or for 80 steps. A band that passes a resting place is split there. A top image that hasn't settled is then moved on its own, by BFGS. A hop is given up if its ends relax to other places, if over 0.12 eV/Å is left on its top image, or if an atom jumps over 2.2 Å between images. In a larger cell BFGS relaxes each form and saddle to 0.01 eV/Å or for 110 steps, with a saddle kept from moving along its band. Any band still running 120 minutes into the search is stopped, and so is any relaxation at 180 minutes. Within one search, any second potential only recalculates the energies, with no atom moved, and its figures aren't given here."]}, "run_times": {"this_calculation": ["The learned potential PET-MAD, relaxations and nudged elastic bands for an interstitial's hops (65 atoms, at least 2 paths, minima and saddles relaxed again with 257 atoms): 21 min on 16 vCPUs (Intel Xeon).", "The learned potential PET-OMat, relaxations and nudged elastic bands for an interstitial's hops (65 atoms, at least 6 paths, minima and saddles relaxed again with 257 atoms): 36 min on 16 vCPUs (Intel Xeon).", "Together these used 15 vCPU-hours."]}}